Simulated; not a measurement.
{"formula": "Zn2NiSbO6", "space_group": "P2_1/m", "property": "altermagnetism and spin splitting", "method": {"name": "r²SCAN+U (U = 2.4 eV on Ni)", "program": "dft", "known_error": "Its classing of a given order agreed with a second analysis for all 137 antiferromagnets in our tests, so it is as sure as the calculated order and structure."}, "notes": ["These values belong to the calculated collinear order, which may well not be the real one, and another order would have others.", "The values leave out spin–orbit coupling.", "The remaining notes are on the crystal's structure and ground state.", "In our tests on oxides, the gap in r²SCAN with a U missed measured ones by 0.5 eV on average, and was about as often too wide as too narrow.", "r²SCAN+U can choose the wrong magnetic order, or give one to a crystal that really has none."], "caution": "The crystal's structure or ground state is in some doubt; see the notes after the results.", "structure": {"cell": {"a": 5.186, "b": 7.522, "c": 5.219, "beta": 93.46}, "sites": [["Zn", "2e", 0.0174, 0.25, 0.5341], ["Zn", "2e", 0.5568, 0.25, 0.0203], ["Ni", "2a", 0, 0, 0], ["Sb", "2d", 0.5, 0, 0.5], ["O", "2e", 0.4152, 0.25, 0.6268], ["O", "2e", 0.9199, 0.25, 0.8941], ["O", "4f", 0.1895, 0.5698, 0.6642], ["O", "4f", 0.3204, 0.0624, 0.1674]], "relaxed_in": "r²SCAN+U (U = 2.4 eV on Ni)", "starting_structure": "a calculated one from the Alexandria database"}, "values": {"is_altermagnet": false, "largest_spin_moment_within_a_sphere_μB": 1.17, "best_other_order_less_best_altermagnet_meV_per_magnetic_atom": -18}, "ground_state": {"method": "r²SCAN+U", "program": "dft", "energy_above_hull_meV_per_atom": 134, "magnetic_order": "antiferromagnetic", "kind_of_order_is_decided_in_this_method": false}, "notes_on_the_results": {"notes": ["In the calculated order, spins are parallel out to 3.76 Å, and opposed in all of the Ni–Ni pairs at 5.19 Å and in all at 5.22 Å. The real crystal's pattern can be another.", "It isn't an altermagnet, since a translation takes one spin's atoms to the other's, which makes the two spins' bands the same at every k-point. Of the orders that were searched, the best altermagnet lies 18 meV per Ni higher. That compares the best order of each sort on the structure and k-points of the search's rougher runs, and so leaves out what each gains by relaxing.", "The remaining notes are on the crystal's structure and ground state.", "The magnetic order is undecided, since the lowest states are too close to rank with confidence.", "The ground state's band edges weren't searched for again with spin–orbit coupling, so its gap with that may be too wide."]}}